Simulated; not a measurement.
{"molecule": "MgH(OMe)", "what": "The cross section and rate for the ionisation of hydrido(methoxo)magnesium by electrons, with its polarisability, in the gas", "formula": "CH4MgO", "ligands": {"OMe": "methoxo"}, "about": "Each species is calculated as one molecule in vacuum, in its lowest form found. Molecules are chosen to fill series, and some have never been made.", "series": ["The ions of MH(OMe), in the gas", "The ions of Mg(OMe)X, in the gas", "The ions of MgHX, in the gas", "The ions of MgH₂₋ₙ(OMe)ₙ, in the gas"], "method": {"structure": "The lowest form found of the neutral, a singlet, from starts that the learned potential OrbMol-v2 proposed. It was relaxed in ωB97X-D3(BJ), in PySCF.", "cross_section": "The binary-encounter-Bethe (BEB) model of Kim and Rudd (Phys. Rev. A 50, 3954), a formula with no fitted constant, on the binding and kinetic energies of Hartree–Fock orbitals from PySCF 2.15.1. Those are in def2-TZVP. The level with the largest share (99%) of the orbital that ωB97X-D3(BJ)'s ion lacks is moved to ωB97M-V's vertical ionisation energy, as is any that lies above that, and the others keep Hartree–Fock's energies, which are often too deep. The rates depend strongly on those levels, so they're rougher than the peak. It's the total over all the ions that a collision gives, but leaves out excitation followed by autoionisation. Orbitals of like energies are listed together. Atoms beyond Ne have that basis uncontracted, and SBKJC core potentials, after Huo and Kim (Chem. Phys. Lett. 319, 576). Ionisation from those cores is left out.", "on_G₀W₀'s_levels": "The same sum, on ωB97X-D3(BJ)'s orbitals in that basis, with their binding energies from PySCF's G₀W₀ (density-fitted, by analytic continuation), and with no level moved. Each estimates a band of the photoelectron spectrum, without spin–orbit coupling, though beyond about 20 eV a real band often breaks up into satellites. Levels that DFT puts deeper than 40 eV only keep DFT's energies, and are marked so. A level's make-up is Löwdin's, in the free atoms' orbitals.", "dipole_and_polarisability": "ωB97M-V without its VV10 term, in PySCF, with all electrons in x2c-TZVPPall and diffuse functions. The polarisability is the electronic part alone, from the dipole in small static fields."}, "checks_against_measurements": ["On 13 measured peak cross sections of main-group molecules (etchants, CO2 and halides of Si, Ga, Ge and Sn), BEB on Hartree–Fock's levels is off by a mean of 1.54 Å² (20.6%), and it misses the limits that were set beforehand (20% in values, 50% in their differences, and 85% of those with the right sign). Its mean signed error is -9.8%, and its largest is 3.71 Å². Its differences between related molecules are 38% off, and 10 of the 11 that are clearly not zero have the right sign. On those 13, BEB on G₀W₀'s levels is off by 22.7%, and misses the limits too. On 7 more (alcohols, oxides of nitrogen and C2H2), which are too few to judge, the two are off by 12.5% and 20.6%, or 16.1% and 19.5% with a rough value for SiMe4.", "The rates, and the cross sections away from the peak, aren't checked.", "On 240 measured photoelectron bands up to 20 eV, of 50 small closed-shell molecules with no metal (matched in order), G₀W₀ is off by a mean of 0.24 eV (1.6%) and at most 1.0 eV, which passes the limit of 3% that was set beforehand. On 58 measured first bands of closed shells, many with heavy atoms, G₀W₀ is off by a mean of 0.15 eV (1.3%) and at most 0.5 eV, which passes the limit of 3% that was set beforehand. Radicals' aren't checked.", "On 16 measured polarisabilities (of hydrides, halides, three metallocenes and OsO4), ωB97M-V is off by a mean of 0.31 Å³ (3.6%), which passes the limit of 6% that was set beforehand, as do its trends. It had no case like this one, so this counts as unchecked."], "vertical_ionisation_energy_eV": {"ωB97M-V": 9.62, "PBE0-D3(BJ)": 9.43, "r²SCAN-D4": 9.22, "B2GP-PLYP-D3(BJ)": 9.71, "CCSD(T)": 9.77}, "Hartree–Fock_orbitals_[binding_eV,kinetic_eV,electrons]": [[10.9, 10.3, 2], [10.9, 50.5, 4, "moved to the ionisation energy"], [15.9, 32.8, 4], [16.0, 49.2, 2], [23.9, 42.2, 2], [34.6, 69.6, 2], [306.0, 436.0, 2], [557.5, 794.4, 2]], "BEB_cross_section_Å²": {"10 eV": 0.0793, "12 eV": 0.72, "15 eV": 1.85, "20 eV": 3.7, "30 eV": 6.11, "50 eV": 7.86, "70 eV": 8.13, "100 eV": 7.79, "200 eV": 6.08, "500 eV": 3.54, "1000 eV": 2.14}, "its_peak": {"eV": 68, "Å²": 8.14}, "BEB_rate_coefficient_for_Maxwellian_electrons_m³_per_s": {"kT = 2 eV": {"value": 3.3e-16, "with_the_methods'_highest_and_lowest_ionisation_energies": [3.1e-16, 4e-16]}, "kT = 3 eV": {"value": 2.4e-15, "with_the_methods'_highest_and_lowest_ionisation_energies": [2.3e-15, 2.7e-15]}, "kT = 5 eV": {"value": 1.4e-14, "with_the_methods'_highest_and_lowest_ionisation_energies": [1.4e-14, 1.5e-14]}, "kT = 10 eV": {"value": 6.4e-14, "with_the_methods'_highest_and_lowest_ionisation_energies": [6.3e-14, 6.7e-14]}}, "on_G₀W₀'s_levels": {"G₀W₀_levels_[binding_eV,kinetic_eV,electrons,make-up]": [[9.9, 52.8, 4, "76% O 2p"], [10.7, 10.7, 2, "76% H 1s"], [14.9, 31.5, 4, "51% C 2p, 26% H 1s"], [14.9, 50.3, 2, "60% O 2p, 20% C 2p"], [21.5, 44.2, 2, "35% C 2s, 31% H 1s"], [29.5, 69.7, 2, "67% O 2s"], [280.0, 435.6, 2, "99% C 1s", "DFT's"], [521.3, 793.9, 2, "100% O 1s", "DFT's"]], "BEB_cross_section_Å²": {"10 eV": 0.0156, "12 eV": 0.656, "15 eV": 1.77, "20 eV": 3.8, "30 eV": 6.33, "50 eV": 8.16, "70 eV": 8.43, "100 eV": 8.08, "200 eV": 6.3, "500 eV": 3.66, "1000 eV": 2.21}, "its_peak": {"eV": 68, "Å²": 8.44}, "BEB_rate_coefficient_for_Maxwellian_electrons_m³_per_s": {"kT = 2 eV": 3.1e-16, "kT = 3 eV": 2.3e-15, "kT = 5 eV": 1.4e-14, "kT = 10 eV": 6.6e-14}, "agreement": "Its first level, at 9.91 eV, is 3% above ωB97M-V's vertical ionisation energy. Its peak is 4% above that on Hartree–Fock's levels, and its rate at kT = 3 eV is 3% below theirs."}, "in_ωB97M-V": {"dipole_moment_D": 0.14, "mean_polarisability_Å³": 6.75}, "atoms_in_ωB97X-D3(BJ)_Å": "Mg 0.000 0.000 0.000; H 0.742 1.036 1.109; C -1.393 -1.925 -2.071; O -0.777 -1.082 -1.160; H -0.687 -2.663 -2.477; H -2.222 -2.480 -1.609; H -1.807 -1.364 -2.921", "run_times": ["ωB97X-D3(BJ) relaxations of a neutral species, with its vibrations, and its single points in four functionals and with spin–orbit coupling, and its ions at that structure, its Hartree–Fock orbitals and its dipole in small fields, in PySCF (7 atoms): 141 s on 4 vCPUs (AMD EPYC).", "ωB97X-D3(BJ) single points of a neutral and its cation, with the neutral's Hartree–Fock orbitals and G0W0 levels, in PySCF (7 atoms): 16 s on 4 vCPUs (AMD EPYC)."]}